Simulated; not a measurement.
{"formula": "MgCr2HfS6", "space_group": "R3", "property": "refractive index and optical absorption", "method": {"name": "r²SCAN by independent particles, moved to HSE06's gap, without excitons, local fields, phonons or spin–orbit coupling", "program": "dft", "known_error": "We have no test on magnets, and in our tests on 54 other crystals with direct gaps over 1.2 eV, it missed the refractive index measured below the gap by 3% on average."}, "notes": ["In a magnet one shift for all transitions is crude, and those within an ion's own shell, which colour many such crystals, are missing.", "HSE06 can open a false gap in a magnetic chalcogenide, pnictide or intermetallic compound of V, Cr, Fe, Co or Ni that is really a metal, or make a real gap far too wide: in one of our tests three times the measured one.", "The onsets share the error of HSE06's gap. In our tests on 44 magnetic insulators of 3d metals, HSE06 missed the measured gap, mostly an edge of absorption, by 0.7 eV on average, and was usually too wide.", "Coordinates of k are in the reciprocal axes of the conventional cell.", "The remaining notes are on the crystal's structure and ground state.", "r²SCAN can choose the wrong magnetic order, or give one to a crystal that really has none."], "caution": "The crystal's structure or ground state is in some doubt; see the notes after the results.", "values": {"refractive_index_at_long_wavelengths": 2.94, "electronic_permittivity": 8.65, "refractive_index_at_589_nm": 3.7, "refractive_index_at_589_nm_by_polarisation": {"across c": 3.36, "along c": 4.31}, "birefringence_at_long_wavelengths": 0.074, "birefringence_at_589_nm": 0.946, "abbe_number": null, "onset_of_direct_absorption_at_1_per_μm_eV": 1.84, "onset_above_band_gap_eV": 0.36, "onset_of_direct_absorption_at_10_per_μm_eV": 2.09, "direct_absorption_at_589_nm_per_μm": 11, "efficiency_of_an_ideal_solar_cell_0.5_μm_thick_by_direct_absorption_percent": 20.1}, "structure": {"cell": {"a": 6.219, "c": 16.893}, "sites": [["Mg", "3a", 0, 0, 0], ["Cr", "3a", 0, 0, 0.1939], ["Cr", "3a", 0, 0, 0.6942], ["Hf", "3a", 0, 0, 0.5038], ["S", "9b", 0.0306, 0.3469, 0.7689], ["S", "9b", 0.0358, 0.6895, 0.2691]], "relaxed_in": "r²SCAN", "starting_structure": "a calculated one from the Alexandria database"}, "ground_state": {"method": "r²SCAN", "program": "dft", "energy_above_hull_meV_per_atom": 91, "magnetic_order": "ferromagnetic"}, "notes_on_the_results": {"notes": ["Every transition is moved up by 0.69 eV, which makes the least direct gap 1.80 eV, as in HSE06. The band gap in HSE06 is 1.48 eV, and without phonons nothing is absorbed between the two.", "The transition across r²SCAN's least direct gap, at the zone-boundary point k = (0, 0.5, 1), is forbidden or nearly so: its Kane energy 2|p|²/m is under 0.01 eV. The first transition at that point whose mean Kane energy is 1 eV or more lies 1.58 eV higher.", "The polarisations' onsets lie close together: their spread, from where one reaches 1 per μm to where all do, is 0.07 eV.", "Up to 9 eV, the mean ε₂, smoothed by 0.1 eV, has peaks of 4.9 at 2.2 eV and 10 at 3.5 eV.", "Light of 589 nm lies above the direct gap, so the index there is the real part of a complex one, which we haven't tested and which can change fast with the wavelength. The mean index doesn't rise from 656 nm to 486, where it is 3.61 and 3.31, so it has no Abbe number.", "Sunlight (AM1.5G) offers 29.6 mA/cm² above the band gap of 1.48 eV, of which a film 500 nm thick on a mirror, with no reflection at its front, absorbs 18.6 by direct transitions. With only the radiative loss of a perfect absorber with that gap, a film's efficiency would be 20.1%. With so indirect a gap a real film also absorbs with a phonon's help, as silicon does, and could be far more efficient.", "The remaining notes are on the crystal's structure and ground state.", "Without a U, the gap in r²SCAN of a compound with moments on an open d shell can be several times too narrow."]}, "run_times": {"this_property": ["HSE06 single point with band energies, 2 runs (10 atoms, 50 k-points, bands at 3 k-points, spin-polarised): 53 to 56 s each on 16 vCPUs (AMD EPYC).", "PBEsol+U single point, 6 runs (10 atoms, 16 k-points, spin-polarised): 5 to 11 s each on 4 vCPUs (AMD EPYC), summing to 51 s.", "PBEsol+U search for the lowest filling of the orbitals (10 atoms, 16 k-points, spin-polarised, light settings): 7 s on 4 vCPUs (AMD EPYC).", "r²SCAN single point with independent-particle optics (10 atoms, 256 k-points, 106 bands, k·p interpolation between the k-points, spin-polarised): 48 s on 16 vCPUs (AMD EPYC).", "r²SCAN single point with independent-particle optics (10 atoms, 256 k-points, 1 k-point for the optics, 30 empty bands, spin-polarised): 34 s on 16 vCPUs (AMD EPYC).", "Together these used 55 vCPU-minutes."]}}